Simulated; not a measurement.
{"material": "amorphous SiO₂/largely crystalline HfO₂ with an oxide layer of 75% Sr and 25% Te", "family": "dipole layers between amorphous silica and largely crystalline hafnia", "design": {"dopant": "Te", "codopant": "Sr", "share": 75}, "added_cations_1e14_per_cm2": {"Sr": 5.44, "Te": 1.81}, "method": "Learned potentials made this structure. NEP89 quenched the two films, and PET-MAD relaxed them, and then, with every mass set to 25 u, melted the middle of the stack at 5000 K, held it at 3200 K for 4.5 ps, cooled it to 1400 K in 9 ps and then to 100 K, and relaxed it. r²SCAN at 500 eV (PAW, Γ point, dipole correction) then relaxed it for up to 12 steps, towards 0.12 eV/Å. Atoms tagged 0 stayed where the potentials put them, and those tagged 2 moved as one body. The undoped stacks' and crystalline oxides' values were calculated beforehand in the DFT code, with the same PAW files. A threshold shift is the vacuum step of a blank, which is the same stack with a layer of HfO₂, less this stack's.", "check_against_measurements": "This method missed its check: for six elements, differences between mean shifts were 0.32 V off, where 0.25 was allowed and predicting no change gives 0.44. That supports a large change's direction, and not its size. The other quantities are unchecked. Measured with Sr alone, in other stacks: the most negative of five caps of unknown dose (Kirsch et al., Applied Physics Letters, 2008), whose shifts were 0.25 to 0.6 V in size (Sivasubramani et al., VLSI Symposium 2007). No measured shift was compared for Te.", "limits": "There is no silicon channel, gate metal or fixed charge, and the layer was put at the interface by hand. The potentials have no explicit long-range electrostatics. PET-MAD's energies favour large dipoles more than r²SCAN's do, so it probably exaggerates differences between layers. The slab's free faces can set its gap. The melt's height is fixed by an assumed volume for each oxide, which the added thickness mostly repeats.", "note": "This is one small glass. Its step scatters from glass to glass by 0.6 to 1.2 V, depending on the layer, so only the mean of many is a prediction. A state's shares are as the DFT code divides it among the atoms, and another division would give other shares.", "zero_of_the_shifts": "The blank only adds HfO₂ to HfO₂, which should shift nothing, yet its vacuum step lies 0.26 ± 0.05 V from that of the stack with no layer, for an unknown cause. So the zero of these shifts is unsure by about that much, and those from the blank were mostly more negative than the measured ones.", "threshold_shift_of_all_cells_V": {"mean": -1.175, "standard_error": 0.09, "cells": 128, "mean_from_the_stack_with_no_layer": -0.911}, "r2SCAN": {"vacuum_step_hafnia_less_silica_eV": 0.218, "slab_gap_eV": 3.458, "highest_filled_state_shares": {"O": 0.92, "Si": 0.0, "Hf": 0.0, "Sr": 0.07, "Te": 0.0}, "lowest_empty_state_shares": {"O": 0.71, "Si": 0.24, "Hf": 0.0, "Sr": 0.04, "Te": 0.01}, "threshold_shift_V": -1.81, "largest_force_left_eV_per_angstrom": 0.087, "dopants": {"Sr": {"effective_coordination_number": 4.84, "oxygen_bond_angstrom": 2.498, "share_of_its_oxygens_on_Si": 0.18, "share_of_its_oxygens_on_Hf": 0.68}, "Te": {"effective_coordination_number": 2.98, "oxygen_bond_angstrom": 1.885, "share_of_its_oxygens_on_Si": 0.0, "share_of_its_oxygens_on_Hf": 0.67}}, "Si_O_Si_bridges": 47, "oxygens_on_one_Si": 2, "O_O_bonds": 0}, "structure_from_the_learned_potentials": {"cell_angstrom": [10.5, 10.5, 29.0], "elements": "O O O Si O O Si O O Si Si Si O O Si Si O Si O Si O Si Si Si O O Si O Si O O O Si Si O O Si O O Si O O Si O O O O O O O O O O Si O Si Si O O Si O O O O O O O O Si O O O O O O O Hf Hf Hf Hf Hf Hf O Hf O Hf O O O O Hf O Hf O O O Hf O O Hf O O O O O O Hf Hf O O O O Hf Hf O O O O O O O O O O Hf O O O O O Hf Hf Hf Hf O Hf O Hf O O O O O Hf Sr Sr O O O O Sr O Sr O Sr Te O O Te O O Sr", "tags": "100100001000001110111101111100100010100001000010111100110001100001110101211222212111111212221122221122111111212121212111212221212211222212121221111111111111111111", "positions_angstrom": [[1.359, 10.338, 12.501], [1.394, 6.51, 7.275], [8.62, 4.161, 5.018], [0.454, 6.549, 10.853], [8.257, 10.079, 8.558], [5.277, 7.773, 5.49], [3.845, 8.242, 6.058], [9.301, 0.424, 6.456], [5.027, 8.342, 10.014], [4.896, 7.31, 8.768], [1.675, 0.043, 8.644], [8.517, 4.153, 8.146], [9.757, 8.275, 7.189], [2.667, 0.768, 7.606], [8.431, 9.929, 10.229], [7.064, 2.239, 10.879], [5.719, 2.318, 11.81], [6.628, 7.547, 6.344], [4.263, 5.948, 9.448], [2.668, 0.183, 11.664], [4.043, 2.245, 9.768], [7.413, 7.594, 12.274], [4.367, 3.67, 6.061], [4.614, 8.273, 11.589], [9.986, 9.947, 10.722], [9.842, 5.52, 11.501], [8.357, 4.98, 11.056], [0.598, 7.803, 11.878], [2.022, 5.938, 5.893], [6.277, 7.185, 7.91], [7.922, 8.549, 11.01], [3.202, 4.806, 5.926], [3.911, 0.792, 6.596], [8.727, 9.536, 7.107], [6.546, 2.582, 9.371], [3.847, 7.892, 7.662], [0.074, 9.386, 12.171], [3.892, 2.138, 5.638], [4.679, 3.568, 7.65], [0.535, 7.675, 7.996], [0.061, 2.708, 6.187], [8.051, 3.418, 11.453], [7.195, 4.681, 5.688], [7.486, 8.92, 6.276], [1.434, 8.998, 8.24], [0.747, 5.16, 5.176], [7.915, 7.26, 13.758], [3.81, 9.864, 5.815], [0.0, 7.081, 9.409], [7.693, 0.75, 10.875], [5.899, 8.139, 12.526], [3.208, 1.666, 12.155], [7.202, 4.192, 7.226], [10.064, 4.243, 5.837], [7.256, 6.031, 11.635], [3.442, 5.661, 10.83], [5.148, 2.332, 8.578], [7.341, 6.294, 5.627], [0.371, 0.977, 8.442], [4.205, 2.65, 11.318], [2.319, 0.12, 10.106], [2.702, 7.331, 5.303], [9.688, 4.899, 7.289], [8.979, 2.593, 8.262], [5.714, 4.137, 5.21], [1.835, 5.702, 10.686], [3.886, 4.242, 11.517], [8.288, 5.006, 9.463], [9.943, 1.676, 7.311], [3.83, 6.857, 11.868], [5.21, 1.019, 7.592], [3.831, 9.608, 11.994], [9.996, 0.824, 23.982], [7.259, 10.4, 15.732], [10.072, 1.814, 20.065], [1.247, 3.217, 21.966], [2.999, 4.634, 22.447], [1.246, 1.972, 23.554], [8.252, 7.216, 23.557], [9.814, 5.548, 18.394], [6.499, 4.636, 22.447], [8.317, 2.95, 19.884], [1.207, 1.517, 18.201], [8.231, 8.255, 19.841], [10.21, 7.079, 19.679], [2.848, 0.189, 18.438], [6.492, 7.114, 20.19], [8.258, 8.466, 21.975], [6.65, 5.471, 16.418], [1.248, 5.745, 22.167], [9.999, 9.881, 22.46], [1.25, 8.466, 21.974], [1.322, 2.976, 19.812], [10.402, 5.856, 16.563], [10.002, 8.513, 23.937], [2.998, 8.515, 23.93], [8.248, 1.97, 23.552], [2.996, 3.267, 23.922], [8.488, 2.637, 15.71], [6.503, 5.715, 18.633], [9.997, 3.266, 23.927], [4.747, 0.496, 22.163], [9.936, 9.611, 20.29], [8.183, 9.538, 18.264], [6.561, 9.635, 20.28], [4.782, 9.812, 18.39], [4.778, 8.236, 19.753], [4.793, 3.14, 19.875], [4.75, 5.749, 22.159], [5.169, 4.166, 18.192], [6.496, 3.266, 23.918], [3.028, 4.249, 20.31], [2.996, 9.883, 22.456], [6.593, 0.454, 18.501], [3.003, 6.072, 23.976], [6.55, 4.406, 20.347], [8.25, 0.493, 22.168], [9.892, 4.354, 20.316], [2.95, 9.692, 20.287], [3.104, 10.287, 16.323], [2.998, 0.826, 23.978], [8.158, 6.882, 18.258], [1.246, 0.494, 22.169], [4.745, 3.222, 21.964], [6.497, 9.884, 22.456], [6.412, 1.85, 19.962], [6.5, 6.072, 23.975], [5.83, 3.414, 14.82], [8.254, 3.217, 21.966], [8.25, 5.746, 22.163], [9.98, 0.35, 18.555], [6.75, 3.41, 16.505], [4.746, 1.972, 23.548], [4.751, 7.219, 23.554], [9.998, 6.071, 23.98], [9.999, 4.632, 22.452], [5.134, 7.092, 18.075], [1.25, 7.218, 23.558], [2.95, 7.196, 19.566], [6.501, 8.514, 23.927], [5.716, 1.758, 17.212], [4.749, 8.471, 21.971], [6.495, 0.826, 23.976], [1.326, 8.232, 19.924], [4.096, 1.848, 15.184], [3.096, 5.309, 17.638], [10.036, 0.43, 16.352], [1.002, 4.264, 18.363], [3.274, 1.846, 19.51], [2.773, 3.606, 15.874], [5.588, 5.666, 14.185], [4.7, 7.922, 15.193], [0.578, 3.12, 16.273], [8.334, 1.573, 18.316], [6.915, 8.044, 16.289], [3.089, 8.36, 16.049], [8.17, 4.229, 18.256], [1.938, 8.192, 14.632], [8.724, 0.807, 15.041], [9.622, 9.356, 13.418], [1.197, 9.435, 18.311], [10.256, 7.244, 14.574]]}, "structure_after_r2SCAN": {"cell_angstrom": [10.5, 10.5, 29.0], "elements": "O O O Si O O Si O O Si Si Si O O Si Si O Si O Si O Si Si Si O O Si O Si O O O Si Si O O Si O O Si O O Si O O O O O O O O O O Si O Si Si O O Si O O O O O O O O Si O O O O O O O Hf Hf Hf Hf Hf Hf O Hf O Hf O O O O Hf O Hf O O O Hf O O Hf O O O O O O Hf Hf O O O O Hf Hf O O O O O O O O O O Hf O O O O O Hf Hf Hf Hf O Hf O Hf O O O O O Hf Sr Sr O O O O Sr O Sr O Sr Te O O Te O O Sr", "tags": "100100001000001110111101111100100010100001000010111100110001100001110101211222212111111212221122221122111111212121212111212221212211222212121221111111111111111111", "positions_angstrom": [[1.333, 10.422, 12.449], [1.394, 6.51, 7.275], [8.62, 4.161, 5.018], [0.433, 6.575, 10.856], [8.257, 10.079, 8.558], [5.277, 7.773, 5.49], [3.845, 8.242, 6.058], [9.301, 0.424, 6.456], [4.993, 8.362, 9.993], [4.896, 7.31, 8.768], [1.675, 0.043, 8.644], [8.517, 4.153, 8.146], [9.757, 8.275, 7.189], [2.667, 0.768, 7.606], [8.434, 9.945, 10.209], [7.058, 2.241, 10.884], [5.691, 2.298, 11.784], [6.628, 7.547, 6.344], [4.25, 5.953, 9.434], [2.671, 0.203, 11.653], [4.024, 2.263, 9.742], [7.43, 7.598, 12.158], [4.367, 3.67, 6.061], [4.635, 8.306, 11.589], [9.992, 9.999, 10.674], [9.826, 5.537, 11.485], [8.337, 4.992, 11.051], [0.561, 7.861, 11.84], [2.022, 5.938, 5.893], [6.277, 7.185, 7.91], [7.953, 8.53, 10.883], [3.202, 4.806, 5.926], [3.911, 0.792, 6.596], [8.727, 9.536, 7.107], [6.541, 2.585, 9.368], [3.847, 7.892, 7.662], [0.068, 9.454, 12.126], [3.892, 2.138, 5.638], [4.679, 3.568, 7.65], [0.535, 7.675, 7.996], [0.061, 2.708, 6.187], [8.046, 3.424, 11.431], [7.195, 4.681, 5.688], [7.486, 8.92, 6.276], [1.434, 8.998, 8.24], [0.747, 5.16, 5.176], [8.083, 7.356, 13.568], [3.81, 9.864, 5.815], [-0.001, 7.071, 9.392], [7.677, 0.749, 10.87], [5.972, 8.255, 12.442], [3.192, 1.696, 12.127], [7.202, 4.192, 7.226], [10.064, 4.243, 5.837], [7.211, 6.052, 11.534], [3.445, 5.694, 10.832], [5.148, 2.332, 8.578], [7.341, 6.294, 5.627], [0.371, 0.977, 8.442], [4.191, 2.668, 11.29], [2.346, 0.114, 10.087], [2.702, 7.331, 5.303], [9.688, 4.899, 7.289], [8.979, 2.593, 8.262], [5.714, 4.137, 5.21], [1.837, 5.756, 10.718], [3.881, 4.259, 11.495], [8.297, 5.005, 9.451], [9.943, 1.676, 7.311], [3.879, 6.873, 11.867], [5.21, 1.019, 7.592], [3.826, 9.63, 11.991], [10.504, 0.98, 23.53], [7.608, 10.651, 15.604], [10.596, 1.973, 19.592], [1.755, 3.373, 21.514], [3.507, 4.79, 21.996], [1.755, 2.127, 23.102], [8.761, 7.372, 23.106], [10.269, 5.639, 17.994], [7.007, 4.791, 21.995], [8.801, 3.082, 19.451], [1.75, 1.69, 17.697], [8.757, 8.404, 19.376], [10.724, 7.236, 19.175], [3.361, 0.343, 18.023], [7.008, 7.279, 19.754], [8.766, 8.621, 21.523], [6.969, 5.597, 16.017], [1.756, 5.9, 21.715], [10.508, 10.036, 22.008], [1.758, 8.622, 21.522], [1.861, 3.101, 19.365], [10.835, 5.771, 16.128], [10.511, 8.668, 23.485], [3.506, 8.67, 23.478], [8.756, 2.125, 23.1], [3.504, 3.423, 23.471], [8.964, 2.844, 15.358], [6.985, 5.877, 18.224], [10.505, 3.421, 23.476], [5.256, 0.652, 21.712], [10.465, 9.764, 19.847], [8.756, 9.69, 17.838], [7.064, 9.788, 19.794], [5.283, 9.957, 17.913], [5.291, 8.421, 19.333], [5.324, 3.242, 19.431], [5.258, 5.904, 21.707], [5.612, 4.356, 17.801], [7.004, 3.422, 23.466], [3.54, 4.401, 19.849], [3.504, 10.038, 22.005], [7.115, 0.579, 18.02], [3.511, 6.228, 23.524], [7.049, 4.547, 19.904], [8.758, 0.648, 21.716], [10.356, 4.523, 19.853], [3.456, 9.862, 19.836], [3.508, 10.378, 15.892], [3.506, 0.982, 23.527], [8.646, 7.017, 17.78], [1.754, 0.65, 21.717], [5.254, 3.378, 21.512], [7.006, 10.039, 22.004], [6.935, 1.975, 19.526], [7.008, 6.228, 23.523], [6.295, 3.4, 14.45], [8.762, 3.373, 21.514], [8.759, 5.901, 21.712], [10.489, 0.526, 18.09], [7.196, 3.59, 16.129], [5.255, 2.128, 23.096], [5.259, 7.374, 23.102], [10.507, 6.226, 23.528], [10.508, 4.788, 22.0], [5.572, 7.246, 17.686], [1.758, 7.373, 23.107], [3.434, 7.38, 19.199], [7.009, 8.67, 23.476], [6.083, 1.982, 16.918], [5.257, 8.626, 21.52], [7.004, 0.981, 23.525], [1.797, 8.413, 19.498], [4.573, 1.936, 14.918], [3.584, 5.572, 17.474], [10.462, 0.628, 15.899], [1.512, 4.394, 17.937], [3.758, 1.988, 19.108], [3.41, 4.06, 15.242], [5.108, 5.418, 14.157], [4.697, 7.869, 14.84], [1.134, 3.403, 15.772], [8.823, 1.731, 17.876], [6.968, 8.15, 15.751], [3.168, 8.486, 15.711], [8.615, 4.371, 17.827], [1.967, 8.401, 14.343], [9.039, 1.0, 14.729], [9.614, 9.486, 13.367], [1.691, 9.613, 17.871], [10.325, 7.33, 14.478]]}, "run_times": ["melt and quench of 2 cells with the learned potential PET-MAD, 64 runs (162 atoms): 2,706 to 5,179 s each on 4 vCPUs (AMD EPYC, Intel Xeon).", "r²SCAN relaxation, 128 runs (162 atoms): 121 to 1,333 s each on 16 vCPUs (AMD EPYC, Intel Xeon).", "HSE06 single point, 4 runs (162 atoms): 609 to 1,243 s each on 16 vCPUs (AMD EPYC, Intel Xeon)."]}